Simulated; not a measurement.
{"property": "core-level binding energies and their shifts (XPS)", "surface": "bare GaN(10-10)", "species": "EtOH (ethanol), adsorbed whole. Its H is near enough to the surface's Ga for a long or partial bond. It donates 1 hydrogen bond.", "structure_from": "r²SCAN+rVV10 in our DFT code relaxed it, after a search with a learned potential. It's the lowest structure found in which the adsorbate stays whole, but the search also met a lower product of a reaction. In that functional it lies at -0.78 eV from the clean slab and the free adsorbate.", "series": ["Core levels after adsorption of water and the alcohols, ROH, on bare GaN(10-10), changing the group R", "Core levels after adsorption of ethyl compounds, EtX, on bare GaN(10-10), changing the head group X", "Core levels after adsorption of EtOH on the bare nonpolar faces of hexagonal semiconductors, changing the compound", "Core levels after adsorption of EtOH on GaN(10-10), changing how the surface is ended"], "slab": "The slab was cut from the bulk crystal, with 4 bilayers and a bare, relaxed back. The lowest 2 are held. Here its cell has 48 Ga, 48 N, 2 C, O and 6 H in all, on 0.99 nm², which makes 1.01 of the added species per nm².", "definition": "A binding energy is the energy that takes one electron out of that atom's core shell, with the other electrons relaxed and the nuclei held, as in the main line of an X-ray photoelectron spectrum (XPS). It counts from the clean face's vacuum level, with the substrate's own lines held where they are on the clean face, as spectra are aligned in practice. A measured spectrum counts from the sample's Fermi level, and so lies several eV lower, so it's the distances between the lines here, the substrate's included, that compare with one. A shift is this line less the other, so that a positive one is a higher binding energy. Its initial-state part is the change in the depth of the shell's Kohn–Sham level without a hole, and its final-state part is the rest, which is negative where the hole is better screened. Satellites, multiplets and vibrations are left out.", "method": "Plane-wave PAW DFT in VASP 6.6.1, in r²SCAN, HSE06 and PBEsol, all on that one structure, with a cutoff of 450 eV, real-space projectors, Gaussian smearing of 0.05 eV, the Γ point, and the Coulomb kernel cut off across the vacuum. The PAW files are Ga_d, N_GW, C, O and H. Each energy is the difference of two self-consistent total energies, with and without the hole (ΔSCF). The hole is spherical and has no spin, and the rest of the core is frozen. The runs have no spin. The electron leaves the slab. Our own classical correction turns the thin slab, with a hole in every cell, into a thick solid with one hole. It treats the hole as a charge in a layered dielectric (after Komsa and Pasquarello, Phys. Rev. Lett. 110, 095505, 2013), whose permittivity is the slab's own answer to a field in r²SCAN. With a hole the bands' fillings are held, with few or no empty bands, so VASP's warnings of too few bands and of their order are expected. The energy is minimised until a step gains under 3 meV, or for at most 16 steps (twice, if those still gain over 30), in PBEsol from the ground state's orbitals, and then in each other functional from the last one's. That aims at the state which grows out of the ground state, though where the hole pulls an empty level down, electrons can drift into it. Charges are Bader's, from critic2, and count the hole's own. They're only a rough guide to a shift, since a hole makes its atom's basin swell, and the border between two atoms of one element moves easily. So a species' gain of Bader electrons overstates what the hole draws from the slab, most of all where its atom is bonded to the surface. A bond here is a distance within about 0.4 Å of the sum of two covalent radii.", "scale": "The calculation gives only differences, so each functional is made to match one measured line of each element, which no shift depends on: O 1s at 539.9 eV in H2O gas (as given by Ozaki et al., 2016); C 1s at 290.84 eV in CH4 gas (as given by Wang and Chong, 2025); Ga 2p3/2 at 1116.4 eV from the Fermi level in gallium (as given by the X-Ray Data Booklet), with HSE06 made to match r²SCAN on GaMe3 gas instead; N 1s at 405.52 eV in NH3 gas (as given by Jana and Herbert, 2023). ", "known_errors": "Our lab check was on OH, water and small molecules on oxides, half of them on TiO₂. r²SCAN missed 14 measured shifts between two lines of one element in one sample by 0.30 eV on average, or 11% of their mean size (HSE06 by 0.31 eV and PBEsol by 0.29 eV), and by 1.1 at most, and had the right sign in 14 of the 14 of 0.2 eV or more. It missed 4 distances between lines of unlike elements by 0.34 eV on average, or 0.16% (HSE06 by 0.26 eV and PBEsol by 0.53 eV), and by 0.5 at most. That met our own marks. It had no case like this one, with such a species on this sort of substrate, so these values' errors may be larger. The scale of Ga is set in a metallic crystal, and carries over to other materials less well. On such scales r²SCAN's binding energies of gases were off from measurements by -0.1 to +0.1 eV for Sn, -1.2 to -0.3 eV for Ti, -1.1 to -0.3 eV for Cr, +0.3 to +0.4 eV for Fe and +0.2 to +0.9 eV for Co (at most 0.3%), and no other element was tested. A distance between such a line and another element's has that error too, and shifts between like compounds should be surer. On the molecules by which we chose the PAW files, r²SCAN's shifts differed on average from those of all-electron PySCF, whose whole core relaxes, by 0.03 eV for O (2%; 8 molecules; 0.05 eV in the final-state part alone), 0.05 eV for C (1%; 10 molecules; 0.03 eV in the final-state part alone), 0.04 eV for Ga (2%; 4 molecules; 0.29 eV in the final-state part alone) and 0.04 eV for N (1%; 8 molecules; 0.02 eV in the final-state part alone). In tests on a few insulators and semiconductors, a line moved by 0.03 eV on average and 0.16 at most with the holes twice as far apart, at the same coverage (21 holes, in PBEsol); by 0.03 eV on average and 0.10 at most with a thicker slab (9 holes, in PBEsol); by 0.01 eV on average and 0.08 at most with a finer k-mesh (15 holes, in PBEsol); by 0.03 eV on average and 0.13 at most with a cutoff of 600 eV and exact projectors (9 holes, in r²SCAN). Between our thin slabs of one compound, the distance of the substrate's own lines from each other varies by up to about 0.4 eV (0.7 in SrTiO₃). No shift of a surface species from a free molecule was checked against measurements, and such a one also has the error of the face's vacuum level. The lines are for this coverage, and include the field of the species in the other cells. In three PBEsol tests outside metals, a quarter of the coverage moved a line by 0.14 to 0.37 eV, or 14 to 27% of the species' change to the vacuum level. A line also depends on its structure: bonds 0.02 Å shorter moved one molecule's Hf 4f by 0.22 eV.", "substrate": {"about": "Its own lines are of a hole on one atom near the clean slab's middle, which is only 5 Å under its outermost atoms, moved by their initial-state shifts to the mean of that element's atoms there.", "binding_energy_eV": {"Ga 2p3/2": {"r²SCAN": 1121.56, "HSE06": 1121.52, "PBEsol": 1121.49}, "N 1s": {"r²SCAN": 401.79, "HSE06": 401.79, "PBEsol": 402.08}}, "electronic_permittivity_in_the_slab's_middle_in_r²SCAN": 6.0, "change_of_the_vacuum_level_from_the_clean_face's_in_r²SCAN_eV": 0.06}, "lines": [{"line": "O 1s", "atom": "O1", "which_is": "O in EtOH (which has no bond to the surface), bonded to H and C", "atoms_like_it_with_itself": 1, "bond_lengths_ang": {"H": [1.0], "C": [1.38]}, "hydrogen_bonds": ["donated to N, 1.78 Å from the H"], "height_over_the_clean_face's_outermost_heavy_atom_ang": 2.6, "binding_energy_eV": {"r²SCAN": 536.62, "HSE06": 536.57, "PBEsol": 536.64}, "shifts": [{"from": "free EtOH's O bonded to H and C", "eV": {"r²SCAN": -2.14, "HSE06": -2.19, "PBEsol": -2.19}, "initial-state_part_in_r²SCAN_eV": -0.11, "final-state_part_in_r²SCAN_eV": -2.03}], "in_r²SCAN": {"bader_charge_without_and_with_the_hole_e": [-1.23, -0.73], "species'_gain_of_bader_electrons_with_the_hole": 0.21, "correction_for_the_hole's_images_already_included_eV": 3.59}}, {"line": "C 1s", "atom": "C2", "which_is": "C in EtOH (which has no bond to the surface), bonded to 2 H, O and C", "atoms_like_it_with_itself": 1, "bond_lengths_ang": {"H": [1.09, 1.14], "O": [1.38], "C": [1.52]}, "height_over_the_clean_face's_outermost_heavy_atom_ang": 2.6, "binding_energy_eV": {"r²SCAN": 291.17, "HSE06": 291.24, "PBEsol": 291.09}, "shifts": [{"from": "free EtOH's C bonded to 2 H, O and C", "eV": {"r²SCAN": -1.17, "HSE06": -1.14, "PBEsol": -1.27}, "initial-state_part_in_r²SCAN_eV": 0.89, "final-state_part_in_r²SCAN_eV": -2.06}], "in_r²SCAN": {"bader_charge_without_and_with_the_hole_e": [0.66, -0.48], "species'_gain_of_bader_electrons_with_the_hole": 0.22, "correction_for_the_hole's_images_already_included_eV": 3.56}}, {"line": "C 1s", "atom": "C3", "which_is": "C in EtOH (which has no bond to the surface), bonded to 3 H and C", "atoms_like_it_with_itself": 1, "bond_lengths_ang": {"H": [1.09, 1.1, 1.1], "C": [1.52]}, "height_over_the_clean_face's_outermost_heavy_atom_ang": 2.6, "binding_energy_eV": {"r²SCAN": 289.54, "HSE06": 289.55, "PBEsol": 289.5}, "shifts": [{"from": "free EtOH's C bonded to 3 H and C", "eV": {"r²SCAN": -1.19, "HSE06": -1.19, "PBEsol": -1.27}, "initial-state_part_in_r²SCAN_eV": 0.53, "final-state_part_in_r²SCAN_eV": -1.72}], "in_r²SCAN": {"bader_charge_without_and_with_the_hole_e": [0.0, -1.13], "species'_gain_of_bader_electrons_with_the_hole": 0.15, "correction_for_the_hole's_images_already_included_eV": 3.65}}], "agreement_of_the_functionals": {"shifts_whose_sign_they_agree_on": 3, "shifts_whose_sign_they_disagree_on": 0, "their_mean_span": "0.09 eV, or 6% of the shifts' mean size"}, "structure": {"about": "In Å, with z along the outward normal. The atoms with lines are numbered, and the rest of the species and the slab's nearest atoms follow.", "cell_ang": [[10.845, 0.0, 0.0], [-4.937, 9.095, 0.0], [0.0, 0.0, 23.0]], "atoms": ["O1 0.00 0.00 0.00", "C2 -1.07 0.87 -0.04", "C3 -2.44 0.21 -0.04", "H -2.60 -0.30 0.92", "H -2.51 -0.56 -0.81", "H -3.23 0.96 -0.16", "H -0.99 1.54 -0.97", "H -0.98 1.58 0.78", "H 0.09 -0.43 -0.89", "N 0.26 -0.86 -2.62", "Ga -1.35 2.11 -2.81", "N -2.52 -2.37 -2.64", "Ga -4.13 0.60 -2.88", "Ga -1.43 -1.06 -3.45", "N -2.35 0.65 -3.52", "Ga 1.37 0.46 -3.43", "N 0.43 2.16 -3.52", "N -2.21 3.70 -2.63", "Ga 1.13 -2.44 -2.90", "N -4.99 2.18 -2.63"]}, "run_times": ["the ground state of a slab in VASP, in PBEsol and then r²SCAN and then HSE06, with its answer to a field (105 atoms): 1,524 s on 16 vCPUs (AMD EPYC).", "a core hole of a slab in VASP, in PBEsol and then r²SCAN and then HSE06, 3 runs (105 atoms): 765 to 992 s each on 16 vCPUs (AMD EPYC, Intel Xeon)."]}